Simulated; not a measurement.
{"formula": "Rb3Ni2PaO6", "space_group": "C2/m", "property": "relaxed structure and formation energy", "method": {"name": "r²SCAN+U (U = 2.4 eV on Ni)", "program": "dft", "known_error": "On oxides and halides with a U in our tests, it missed measured formation enthalpies by 0.03 eV per atom and volumes by 1% on average."}, "notes": ["A learned potential took the relaxation's first steps, and DFT finished it. No distortion of lower symmetry was looked for, except any that an order of spins or orbitals brings, so the crystal may be unstable against one.", "The values with spin–orbit coupling rest on a further run, with no atom moved and the spins started along c. All the others leave it out. With Pa to Cm we haven't tested the coupling's effect on the formation energy against measurement, and it can differ much between functionals and between programs.", "The hull is built from a list of measured and predicted phases of these elements, in the same method. Most of those were relaxed by a learned potential and then loosely by DFT, which in a few left the potential's cell as it was.", "The energies of the metals with a U, and of O₂, F₂ and Cl₂, each have a shift that is fitted to measured formation enthalpies.", "A label such as Rb1 counts that element's sites, in the structure's order.", "The formation energy is relative to bcc Rb, Ni's fitted energy, tetragonal Pa and O₂'s fitted energy.", "Our list of phases has no other structure of this formula, so none was compared.", "Few compounds of Pa have been made, so a missing competing phase is likelier than usual.", "Protactinium has no stable isotope, so this crystal is radioactive.", "In our tests on oxides of divalent Mn or Ni, the gap in r²SCAN with a U was mostly too narrow, by up to 1.8 eV.", "With spin–orbit coupling a gap in r²SCAN+U is usually too narrow, so it needn't be nearer the real one than the gap without.", "r²SCAN+U can choose the wrong magnetic order, or give one to a crystal that really has none."], "caution": "Some of these results are doubtful; see the notes after them.", "values": {"formation_energy_eV_per_atom": -2.08, "energy_above_hull_meV_per_atom": 130, "band_gap_eV": 3.28, "gap_is_direct": false, "least_direct_gap_eV": 3.37, "density_g_per_cm3": 6.52, "volume_Å3_per_atom": 14.87, "magnetic_order": "ferromagnetic", "kind_of_order_is_decided_in_this_method": false, "net_moment_μB_per_formula_unit": 4.0, "formation_energy_with_spin_orbit_eV_per_atom": -2.09, "band_gap_with_spin_orbit_eV": 3.09, "dimensions_of_bonding": 3, "is_polar": false, "nearest_neighbours_Å": {"Ni–O": 2.18, "Pa–O": 2.2, "Rb–O": 2.79}, "neighbours": {"Rb1": "6 O (2 at 2.80 and 4 at 2.83 Å)", "Rb2": "6 O (2 at 2.79, 2 at 2.83 and 2 at 2.86 Å)", "Ni": "6 O (2 at 2.18, 2 at 2.19 and 2 at 2.20 Å) [NiO₆ octahedron, angles 83 to 97°]", "Pa": "6 O at 2.20 Å [PaO₆ octahedron, angles 83 to 97°]", "O1": "2 Ni at 2.20 Å, 1 Pa at 2.20 Å and 3 Rb (1 at 2.80 and 2 at 2.86 Å)", "O2": "2 Ni at 2.18 and 2.19 Å, 1 Pa at 2.20 Å and 3 Rb (1 at 2.79 and 2 at 2.83 Å)"}, "shortest_distances_of_other_pairs_Å": {"Rb–Rb": 3.2, "Ni–Ni": 3.27, "Ni–Pa": 3.27, "Rb–Ni": 3.7, "Rb–Pa": 3.73}, "lowest_mixture_of_other_formulas": [{"formula": "Rb3PaO4", "space_group": "P2/c", "share_of_atoms": 0.667, "formation_energy_eV_per_atom": -2.698, "structure_is_by_analogy": true}, {"formula": "NiO", "space_group": "Fm-3m", "share_of_atoms": 0.333, "formation_energy_eV_per_atom": -1.234, "structure_is_from": "the Materials Project"}], "energy_above_that_mixture_meV_per_atom": 130}, "structure": {"cell": {"a": 5.652, "b": 9.82, "c": 6.693, "beta": 106.15}, "sites": [["Rb", "2a", 0, 0, 0], ["Rb", "4g", 0, 0.3266, 0], ["Ni", "4h", 0, 0.1667, 0.5], ["Pa", "2d", 0, 0.5, 0.5], ["O", "4i", 0.2236, 0, 0.6751], ["O", "8j", 0.2256, 0.3325, 0.6727]], "relaxed_in": "r²SCAN+U (U = 2.4 eV on Ni)", "before_relaxation": {"source": "a calculated one from the Alexandria database", "space_group": "C2/m", "cell": {"a": 5.72, "b": 9.94, "c": 6.737, "beta": 106.19}, "sites": [["Rb", "2a", 0, 0, 0], ["Rb", "4g", 0, 0.3264, 0], ["Ni", "4h", 0, 0.1667, 0.5], ["Pa", "2d", 0, 0.5, 0.5], ["O", "4i", 0.2263, 0, 0.6754], ["O", "8j", 0.2244, 0.3338, 0.6727]]}}, "notes_on_the_results": {"notes": ["Another state ties with parallel spins, which are shown by convention.", "Through its 6 O, Ni shares edges with 3 Ni and 3 Pa. Through its 6 O, Pa shares edges with 6 Ni. That count leaves out Rb.", "The magnetic order is undecided, since the lowest states are too close to rank with confidence.", "Occupations of the d shells' natural orbitals, out of 1 for each spin, with U = 2.4 eV on Ni: Ni, majority 1.00 × 5 and minority 0.99 × 3, 0.15, 0.14.", "The band gap runs from the top of the valence bands at the zone-boundary point k = (0, 1, 0) in the majority spin to the bottom of the conduction bands at the zone-boundary point k = (0, 0, 0.5) in the other. The least direct gap within one spin lies at the zone-boundary point k = (0.5, 0.5, 0). Here k is in the reciprocal axes of the conventional cell."]}, "run_times": {"relaxation_and_ground_state": ["The learned potential PET-OMat, first guess at the structure, which DFT may not use (12 atoms): 9 s on 4 vCPUs (AMD EPYC).", "r²SCAN+U single point, 14 runs: from 11 s (12 atoms, 40 k-points, light settings) to 40 s (12 atoms, 48 k-points, spin-polarised) on 4 vCPUs (Intel Xeon), summing to 6.4 min.", "r²SCAN+U single point, 8 runs (spin-polarised): from 7 s (24 atoms, 18 k-points, light settings) to 42 s (24 atoms, 120 k-points) on 16 vCPUs, summing to 2.6 min.", "r²SCAN+U relaxation (12 atoms, 48 k-points, spin-polarised, 6 steps): 53 s on 16 vCPUs (Intel Xeon).", "r²SCAN+U single point with band energies, 2 runs (12 atoms, 240 k-points, spin-polarised): 25 s (bands at 111 k-points) and 27 s (bands at 22 k-points) on 16 vCPUs.", "r²SCAN+U single point with band energies (12 atoms, 40 k-points, bands at 14 k-points, spin-polarised): 30 s on 4 vCPUs (Intel Xeon).", "r²SCAN+U+SOC single point with band energies, 2 runs (12 atoms, 40 k-points): 26 s (bands at 14 k-points) and 4.5 min (with a search for the band edges over many further k-points) on 16 vCPUs.", "Together these used 3.0 vCPU-hours."]}}